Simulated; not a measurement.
{"formula": "BaAg6In4", "space_group": "P-6", "property": "plasma frequency and Fermi velocity", "method": {"name": "r²SCAN", "program": "The DFT code and BoltzTraP2 26.3.1", "known_error": "In our tests on 28 metals, its plasma frequencies missed the measured ones by 13% in the median and were mostly too high, most of all in the magnets Fe and FeSn, at 1.7 and 2.6 times the measured."}, "notes": ["BoltzTraP2 interpolated the bands from 1960 irreducible k-points. The sums over the Fermi surface are at 300 K, without spin–orbit coupling. The plasma frequency is Drude's, unscreened. All electrons are taken to have one mean free path λ, which isn't calculated. Correlations that make electrons heavier are left out."], "structure": {"cell": {"a": 7.812, "c": 4.727}, "sites": [["Ba", "1a", 0, 0, 0], ["Ag", "3j", 0.4972, 0.0937, 0], ["Ag", "3k", 0.1417, 0.4242, 0.5], ["In", "1c", "1/3", "2/3", 0], ["In", "3k", 0.4006, 0.2674, 0.5]], "relaxed_in": "r²SCAN", "starting_structure": "a calculated one from the Alexandria database"}, "values": {"plasma_frequency_eV": 5.08, "rms_fermi_velocity_1e5_m_per_s": 7.02, "resistivity_times_mean_free_path_1e-16_ohm_m2": 14.6, "lowest_plasma_frequency_eV": 4.74, "highest_plasma_frequency_eV": 5.69, "resistivity_times_mean_free_path_along_best_axis_1e-16_ohm_m2": 12.5, "resistivity_times_mean_free_path_along_worst_axis_1e-16_ohm_m2": 15.9}, "ground_state": {"method": "r²SCAN", "program": "dft", "energy_above_hull_meV_per_atom": 45, "magnetic_order": "none"}, "notes_on_the_results": {"notes": ["The plasma frequency is 4.74 eV in the ab plane and 5.69 along c, with a root mean square of 5.08. On their own k-mesh, these sums have 0.45 states per eV and atom at the Fermi level.", "The resistivity times λ is 15.9 × 10⁻¹⁶ Ω m² in the ab plane and 12.5 along c, with a harmonic mean of 14.6."]}, "run_times": {"this_property": ["r²SCAN single point with band energies (11 atoms, 225 k-points, bands at 48 k-points): 33 s on 4 vCPUs (AMD EPYC).", "r²SCAN single point with band energies, 9 runs (11 atoms, 225 k-points): from 17 s (bands at 112 k-points) to 70 s (bands at 980 k-points) on 16 vCPUs (AMD EPYC), summing to 6.2 min.", "BoltzTraP2, band interpolation and Boltzmann transport, 5 runs (11 atoms, 7 bands): from 7 s (48 irreducible k-points) to 28 s (1,960 irreducible k-points) on 4 vCPUs (Intel Xeon), summing to 65 s.", "Together these used 1.8 vCPU-hours."]}}